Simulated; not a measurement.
{"formula": "Cr2Rh2C", "space_group": "R-3m", "property": "relaxed structure and formation energy", "method": {"name": "r²SCAN", "program": "dft", "known_error": "On magnetic metals in our tests, it missed measured formation enthalpies by 0.08 eV per atom and volumes by 2% on average. Its competing phases and elements may have used any of our builds. Put on one zero, their energies agreed within 0.13 meV per atom in nine of ten, but about one magnetic run in fifty ended in another state."}, "notes": ["A learned potential took the relaxation's first steps, and DFT finished it. No distortion of lower symmetry was looked for, except any that an order of spins or orbitals brings, so the crystal may be unstable against one.", "The hull is built from a list of measured and predicted phases of these elements, in the same method. Most of those were relaxed by a learned potential and then loosely by DFT, which in a few left the potential's cell as it was.", "In our tests the cohesive energies of 22 transition metals missed by 0.4 eV per atom on average, and a compound carries its elements' errors in proportion.", "The states at the Fermi level are averaged over about 0.1 eV.", "Our list of phases has no other structure of this formula, so none was compared.", "The relaxed crystal is itself among the listed phases, one from the Materials Project.", "r²SCAN puts the magnetic metals Cr, Fe and Co too low in energy beside many of their compounds, so one that has been made can seem unstable, most of all where that element is among its competing phases. In our tests, the formation energies of CoSb, Co₂P, Zr₂Co, HfCo₂, FeGe, FeSi and Cr₃Si lay about 0.1 to 0.2 eV per atom above measured ones, but those of Pt's alloys with Cr or Fe (CrPt₃, FePt, FePt₃ and Fe₃Pt) lay about as far below.", "r²SCAN can give a metal moments that are too large, or that the real one lacks, and can choose the wrong order."], "caution": "Some of these results are doubtful; see the notes after them.", "structure": {"cell": {"a": 2.743, "c": 26.08}, "sites": [["Cr", "6c", 0, 0, 0.3776], ["Rh", "6c", 0, 0, 0.1223], ["C", "3a", 0, 0, 0]], "relaxed_in": "r²SCAN", "before_relaxation": {"source": "a calculated one from the Materials Project", "space_group": "R-3m", "cell": {"a": 2.724, "c": 26.124}, "sites": [["Cr", "6c", 0, 0, 0.3773], ["Rh", "6c", 0, 0, 0.1221], ["C", "3a", 0, 0, 0]]}}, "values": {"formation_energy_eV_per_atom": -0.03, "energy_above_hull_meV_per_atom": 90, "cohesive_energy_eV_per_atom": 5.12, "band_gap_eV": 0.0, "states_at_fermi_level_per_eV_per_atom": 0.72, "unenhanced_sommerfeld_coefficient_mJ_per_K2_per_mol_of_atoms": 1.69, "density_g_per_cm3": 9.43, "volume_Å3_per_atom": 11.33, "magnetic_order": "antiferromagnetic", "kind_of_order_is_decided_in_this_method": true, "net_moment_μB_per_formula_unit": 0.0, "dimensions_of_bonding": 3, "is_polar": false, "nearest_neighbours_Å": {"Cr–C": 1.96, "Cr–Rh": 2.58}, "neighbours": {"Cr": "3 C at 1.96 Å, 3 Rh at 2.58 Å and 9 Cr (6 at 2.74 and 3 at 2.80 Å)", "Rh": "3 Cr at 2.58 Å and 9 Rh (6 at 2.74 and 3 at 2.80 Å)", "C": "6 Cr at 1.96 Å [CCr₆ octahedron]"}, "lowest_mixture_of_other_formulas": [{"formula": "CrRh", "space_group": "P4/mmm", "share_of_atoms": 0.8, "formation_energy_eV_per_atom": -0.15, "structure_is_by_analogy": true}, {"formula": "C", "share_of_atoms": 0.2}], "energy_above_that_mixture_meV_per_atom": 90}, "notes_on_the_results": {"notes": ["Through its 3 C, Cr shares edges with 3 Cr, and corners with 9 Cr (Cr–C–Cr 89 to 180°). That count leaves out Rh.", "The formation energy is relative to antiferromagnetic bcc Cr, fcc Rh and graphite.", "In its magnetic order, a distortion strains the crystal by up to 0.6% and shifts atoms by up to 0.02 Å, which is averaged out in the structure that is given."]}, "run_times": {"relaxation_and_ground_state": ["r²SCAN single point, 22 runs: from 3 s (5 atoms, 784 k-points, light settings) to 88 s (10 atoms, 1,200 k-points, spin-polarised) on 4 vCPUs, summing to 7.6 min.", "r²SCAN single point, 6 runs (spin-polarised, light settings): from 9 s (10 atoms, 392 k-points) to 21 s (20 atoms, 200 k-points) on 16 vCPUs, summing to 81 s.", "r²SCAN relaxation, 10 runs: from 9 s (5 atoms, 784 k-points, 6 steps) to 93 s (10 atoms, 336 k-points, spin-polarised, 8 steps) on 4 vCPUs, summing to 7.8 min.", "r²SCAN relaxation, 2 runs (10 atoms, 1,200 k-points, spin-polarised): 4 s (4 steps) and 5 s (5 steps) on one H100 GPU.", "r²SCAN single point, 3 runs (5 atoms, spin-polarised, light settings): from 8 s (675 k-points) to 27 s (722 k-points) on 4 vCPUs, summing to 57 s.", "r²SCAN single point with band energies (10 atoms, 1,200 k-points, bands at 477 k-points, spin-polarised): 1.7 min on 4 vCPUs (Intel Xeon Platinum 8488C).", "Together these used 94 vCPU-minutes and 9 s of an H100."]}}